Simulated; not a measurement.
{"formula": "BaSbO2Cl", "space_group": "Cmcm", "property": "point defect", "of": {"defect": "Ba vacancy"}, "method": {"name": "r²SCAN supercell at one k-point, searched from several starting structures in PBEsol, corrected for its size, and set against HSE06's band edges", "program": "VASP 6.6.1, with our DFT code for the band edges and the permittivity, and pydefect 0.10.1 for the correction", "known_error": "This sort of defect wasn't checked systematically, but donors' levels deeper than 0.1 eV were 0.4 eV from measured ones on average, and anion vacancies' 0.6 eV, and localised holes were up to 0.8 eV too deep; formation energies were 0.5 eV off for Schottky and Frenkel pairs, nearly all in halides, and a like calculation of neutral oxygen vacancies was 0.8 eV off."}, "notes": ["Charges from +4 to −2 were calculated, in a supercell of 60 atoms whose images lie 11.1 Å apart. There, at one mean-value k-point, away from Γ, VASP relaxed 34 defect structures with PBEsol, and then, with r²SCAN, the best at each charge that the defect held. A relaxation stops, often at its first step in the second functional, once it is predicted to gain under 4 meV more in the first or 8 meV in the second, and that gain is counted. One that runs out of steps may have up to 50 meV left. The size correction (after Kumagai and Oba) uses a static permittivity of 9.1 to 12.3 by axis.", "The remaining notes are on the crystal's structure and ground state.", "The gap in r²SCAN is typically 20 to 30% too narrow, by our tests."], "caution": "Some of these results are doubtful; see the notes after them.", "structure": {"cell": {"a": 5.88, "b": 12.924, "c": 5.544}, "sites": [["Ba", "4c", 0, 0.1278, 0.25], ["Sb", "4c", 0, 0.4311, 0.25], ["O", "8e", 0.2837, 0, 0], ["Cl", "4c", 0, 0.7518, 0.25]], "relaxed_in": "r²SCAN", "starting_structure": "a measured one from the Crystallography Open Database"}, "values": {"host_band_gap_eV": 3.98, "stable_charges": [0, -1, -2], "further_charges_may_be_stable": true, "transition_levels": [{"charges": "0/-1", "above_valence_band_eV": null, "below_conduction_band_eV": null}, {"charges": "-1/-2", "above_valence_band_eV": 1.24, "below_conduction_band_eV": 2.74, "kind": "hole localised at the defect"}], "formation_energy_with_fermi_level_at_valence_band_top_eV": {"0": 3.42, "-1": 3.6, "-2": 4.83}, "formation_energy_with_fermi_level_in_mid_gap_eV": 0.85, "growth_for_these_energies": {"favours_the_defect": "most", "chemical_potentials_from_elements_at_0_K_eV": {"Ba": -5.27}, "in_equilibrium_with": ["solid BaCl₂ from the Materials Project", "solid BaSb₂O₆ from the Materials Project", "solid Sb₂O₃ from the Materials Project"]}, "opposite_growth": {"chemical_potentials_from_elements_at_0_K_eV": {"Ba": -3.69}, "in_equilibrium_with": ["elemental Sb", "solid Ba₃SbO₃Cl₃ (structure by analogy)", "solid Ba₂Sb₂O₅ from the Materials Project"], "adds_to_formation_energy_eV": 1.58}, "unpaired_electrons": {"0": 0, "-1": 1, "-2": 0}}, "ground_state": {"method": "r²SCAN", "program": "our DFT code", "energy_above_hull_meV_per_atom": 0, "magnetic_order": "none"}, "notes_on_the_results": {"notes": ["Aligned by the mean electrostatic potential, HSE06's valence-band top lies 0.44 eV below r²SCAN's, and its conduction-band bottom 0.23 eV above r²SCAN's, whose gap is 3.31 eV with the supercell's settings. These values leave out spin–orbit coupling, which narrows the ground state's gap by 0.02 eV. Unless it is said below, a deep level stays put while those edges move, so its depth changes by that edge's shift.", "The level (0/−1) isn't settled, since if the localised hole comes out too deep, it comes out too near the valence band. The crossing (0/−2) doesn't depend on that, and lies 0.71 eV above the valence-band top. At the level (−1/−2) the hole is localised on and around one Sb (one with 4 O neighbours). Its energy is taken from the orbital that it empties, in the distorted cell with that orbital filled, since r²SCAN would spread it out, and moves with the valence-band top from r²SCAN to HSE06. In our tests holes that spread this far over their neighbours came out 0.2 to 0.3 eV too deep in a cell of the usual size.", "At a charge of −2, its 4 nearest O (at first 2.73 Å away) move about 0.2 Å outwards, and its 2 nearest Cl (at first 3.18 Å away) move about 0.1 Å outwards. At a charge of 0, one Cl atom nearby moves 2.2 Å, and then has 1 Sb at 2.33 Å. At a charge of −1 the defect has the localised hole. 32% of its orbital is on one Sb, with 50% in all on four O nearby. The Sb's 4 bonds to O, of 2.04 to 2.10 Å, shorten by between 0.06 and 0.08 Å. The Sb moves 0.19 Å relative to those neighbours.", "The following capture's numbers are only for information, and aren't settled, since the carrier is loosely trapped, and in GaN such a one's emission came out 0.8 eV too low. At a charge of −1 the defect can capture an electron from the conduction-band bottom, which frees 2.74 eV. The atoms then move, by 3.5 amu^½ Å in mass-weighted distance, and give 0.85 eV to phonons, so the emission peaks at 1.89 eV. Of that relaxation, 0.26 eV is the correction for the cell's size, mostly for the ions' polarisation beyond it. The motion and its forces are only those within the cell. By the forces that set off that motion, the phonons' mean energy is 54 meV, and so the Huang–Rhys factor is 16. That makes the band 0.51 eV wide at half its height in the cold, and 0.57 eV at 300 K. The two states' parabolas cross 1.1 eV up, which is the classical barrier to capture without light. Any error in HSE06's gap passes into these energies.", "At a charge of 0 or above, the vacancy's holes can bond the anions around it in many ways. So further starting structures brought those anions together, or moved one towards the empty site. The most promising new structures, if any, were also relaxed in r²SCAN, and count where it finds them clearly lower. A still lower one isn't ruled out. At a charge of +3, r²SCAN's own state would be stable. It is left out, since this method can't put a further hole's energy on the same footing as the trapped first one's, so the defect may well turn positive.", "These further numbers aren't settled. States at a charge of +3 and +1 aren't counted, since this method can't put a further, loosely held hole on the same footing as the trapped first one. If they are counted, then by r²SCAN's own states, at +4, +3, +2, +1, 0, −1 and −2, without the trapped one, (+3/+1) lies 0.05 eV above the valence-band top, and (+1/0) lies 0.14 eV above the valence-band top. A carrier in a wide orbital is counted from its band edge there, and moves with it from r²SCAN to HSE06. The energy of so spread a hole depends on the cell. At its one k-point, the perfect crystal's highest filled level lies 0.02 eV below the valence-band top.", "By this method a hole also traps itself in the perfect crystal, by 0.46 eV, so no more than the rest of its depth binds it to the defect.", "These numbers aren't settled, and are only for information. Counted from the valence-band top, the runs put the level (0/−1) at 0.17 eV.", "Cl₂ and O₂ are taken as no richer than at 1000 K and 1 bar, and all else is at 0 K. With the Fermi level less than 1.56 eV below the conduction-band bottom its energy is below zero, so it would form until it had pushed the Fermi level back.", "Only the nearest neighbours are listed, so longer bonds may be left out. HSE06 often makes so wide a gap too narrow, by a few tenths of an eV or, in the widest, by over 2 eV, so levels may lie further from one edge or both than is given, and one just inside the true gap may be missed. The edges' error also passes into the formation energies of charged states, and of those with a shallow or localised carrier."]}, "run_times": {"this_property": ["Our DFT code, r²SCAN single point (10 atoms, 48 k-points): 7 s on 4 vCPUs (AMD EPYC).", "Our DFT code, HSE06 single point with band energies (10 atoms, 36 k-points, bands at 3 k-points): 43 s on 16 vCPUs (AMD EPYC).", "Our DFT code, r²SCAN single point with band energies (10 atoms, 90 k-points, bands at 4 k-points): 10 s on 4 vCPUs (AMD EPYC).", "Our DFT code, r²SCAN DFPT Γ-point phonons, permittivity and Born charges with their ground state (10 atoms, 48 k-points, further k-points of its own for the field's response): 26 s on 16 vCPUs (AMD EPYC).", "pydefect, finite-size charge corrections, 35 runs: 2 to 4 s each on 4 vCPUs, summing to 99 s.", "Its runs, timed or not, include those on the perfect crystal, and any on an element, but not those behind its hull of competing phases."]}}